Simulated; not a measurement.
{"formula": "BaEu2F8", "space_group": "C2/m", "property": "relaxed structure and formation energy", "method": {"name": "r²SCAN", "program": "dft", "known_error": "On oxides and halides in our tests, it missed measured formation enthalpies by 0.07 eV per atom and volumes by 1% on average. Its competing phases and elements may have used any of our builds. Put on one zero, their energies agreed within 0.13 meV per atom in nine of ten, but about one magnetic run in fifty ended in another state."}, "notes": ["A learned potential took the relaxation's first steps, and DFT finished it. No distortion of lower symmetry was looked for, except any that an order of spins or orbitals brings, so the crystal may be unstable against one.", "The hull is built from a list of measured and predicted phases of these elements, in the same method. Most of those were relaxed by a learned potential and then loosely by DFT, which in a few left the potential's cell as it was.", "A label such as F1 counts that element's sites, in the structure's order.", "The formation energy is relative to bcc Ba, distorted bcc Eu (antiferromagnetic in r²SCAN) and F₂ molecules.", "Our list of phases has no other structure of this formula, so none was compared.", "r²SCAN puts Eu's filled 4f levels too high, which narrows the gap of a compound of divalent Eu or closes it, and its volume can be 5% too small. It also binds trivalent Eu too weakly, by about 0.6 eV for each Eu atom beyond its usual error, in our test against measurement.", "Beside the open 4f shell of trivalent Ce, Eu or Yb, the gap in r²SCAN usually opens at the 4f levels, and was 4 to 8 times too narrow in our tests on five oxides.", "r²SCAN can choose the wrong magnetic order, or give one to a crystal that really has none."], "caution": "Some of these results are doubtful; see the notes after them.", "values": {"formation_energy_eV_per_atom": -4.07, "energy_above_hull_meV_per_atom": 0, "cohesive_energy_eV_per_atom": 5.29, "band_gap_eV": 0.99, "gap_is_direct": false, "least_direct_gap_eV": 1.01, "density_g_per_cm3": 6.1, "volume_Å3_per_atom": 14.69, "magnetic_order": "antiferromagnetic", "kind_of_order_is_decided_in_this_method": false, "net_moment_μB_per_formula_unit": 0.0, "dimensions_of_bonding": 3, "is_polar": false, "nearest_neighbours_Å": {"Eu–F": 2.29, "Ba–F": 2.72}, "neighbours": {"Ba": "12 F (4 at 2.72, 4 at 2.89 and 4 at 2.98 Å) [BaF₁₂ cuboctahedron]", "Eu": "8 F at 2.29 to 2.37 Å", "F1": "2 Eu at 2.29 Å (143° apart) and 1 Ba at 2.72 Å", "F2": "2 Eu at 2.31 Å (109° apart) and 1 Ba at 2.72 Å", "F3": "2 Eu at 2.33 and 2.37 Å (111° apart) and 2 Ba at 2.89 and 2.98 Å"}, "shortest_distances_of_other_pairs_Å": {"Eu–Eu": 3.76}, "lowest_mixture_of_other_formulas": [{"formula": "BaEuF5", "space_group": "C2/c", "share_of_atoms": 0.636, "formation_energy_eV_per_atom": -4.102, "structure_is_by_analogy": true}, {"formula": "EuF3", "space_group": "P6_3cm", "share_of_atoms": 0.364, "formation_energy_eV_per_atom": -3.995, "structure_is_by_analogy": true}], "energy_above_that_mixture_meV_per_atom": -7}, "structure": {"cell": {"a": 7.095, "b": 10.665, "c": 4.341, "beta": 100.24}, "sites": [["Ba", "2a", 0, 0, 0], ["Eu", "4h", 0, 0.3238, 0.5], ["F", "4g", 0, 0.2554, 0], ["F", "4i", 0.3844, 0, 0.2185], ["F", "8j", 0.1869, 0.1386, 0.5683]], "relaxed_in": "r²SCAN", "before_relaxation": {"source": "a calculated one, made by putting other elements into a structure from the Materials Project or the Crystallography Open Database and relaxing it with the learned potential PET-OMat", "space_group": "C2/m", "cell": {"a": 7.2, "b": 10.837, "c": 4.409, "beta": 99.57}, "sites": [["Ba", "2a", 0, 0, 0], ["Eu", "4h", 0, 0.3235, 0.5], ["F", "4g", 0, 0.2546, 0], ["F", "4i", 0.384, 0, 0.2229], ["F", "8j", 0.1859, 0.1394, 0.5694]]}}, "notes_on_the_results": {"notes": ["The lowest orders that were compared lie within 1 meV per magnetic atom of each other, so in this method the crystal would order only below about 10 K, if at all, unless other pairs of spins couple more strongly.", "Through its 12 F, Ba shares faces with 2 Ba and 4 Eu, edges with 4 Eu, and corners with 4 Eu. Through its 8 F, Eu shares faces with 2 Ba, edges with 2 Ba and 3 Eu, and corners with 2 Ba and 2 Eu.", "The EuF₃ in the mixture lies 3 meV per atom below a measured form, which is in space group Pnma (COD 1532444).", "The relaxed crystal is itself among the listed phases, one built by analogy with a form of BaY₂F₈.", "Its Eu has a moment of about 6 μB, which marks it as trivalent, or nearly so. The real trivalent ion has no moment in its ground state, since its orbital moment, which is left out here, cancels its spin. r²SCAN also puts its one empty majority-spin 4f level at or just above the Fermi level, which closes any real gap or makes it far too narrow.", "The magnetic order is undecided, since the lowest states are too close to rank with confidence.", "The gap depends on the order: in r²SCAN and on the same k-points, another state, with a net moment of 12.0 μB per formula unit, has a gap that is 0.07 eV narrower.", "The band gap is indirect, from Γ to the zone-boundary point k = (0.5, 0.5, 0). The least direct gap lies at Γ. Here k is in the reciprocal axes of the conventional cell."]}, "run_times": {"relaxation_and_ground_state": ["The learned potential PET-OMat, first guess at the structure, which DFT may not use (11 atoms): 8 s on 4 vCPUs (AMD EPYC).", "r²SCAN single point, 5 runs (11 atoms, spin-polarised): from 22 s (80 k-points, light settings) to 33 s (96 k-points, light settings) on 4 vCPUs (Intel Xeon), summing to 2.3 min.", "r²SCAN single point, 13 runs (spin-polarised): from 6 s (22 atoms, 40 k-points, light settings) to 40 s (11 atoms, 288 k-points) on 16 vCPUs (Intel Xeon), summing to 3.8 min.", "r²SCAN relaxation (11 atoms, 128 k-points, spin-polarised, 6 steps): 33 s on 16 vCPUs (Intel Xeon).", "r²SCAN single point with band energies, 2 runs (11 atoms, 288 k-points, spin-polarised): 24 s (bands at 44 k-points) and 45 s (bands at 231 k-points) on 16 vCPUs (Intel Xeon).", "Together these used 98 vCPU-minutes."]}}